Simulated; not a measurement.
{"formula": "Pa2Sn2Se7", "space_group": "Imm2", "property": "orbital make-up of the electronic states", "method": {"name": "r²SCAN+rVV10, with Löwdin's projections of the states", "program": "our DFT code", "known_error": "In our tests on 61 crystals, our DFT code and VASP agreed within 0.05 eV on a centre and 1 point on a share nine times in ten, but another choice of orbitals often changes a share by 10 to 60% of itself, and typically moves a centre by 0.1 eV, or by 0.3 for an early metal's d and 0.7 for a metal's p."}, "notes": ["Our DFT code projects the states on free atoms' orbitals, made orthogonal by Löwdin's method, and our own script averages over energy, so counts and shares are approximate.", "A shell's centre is the mean energy of the middle 80% of its filled states, over all its element's atoms, and its marks are the means around their 10% and 90% points. Its count includes its share of the bonds, so a formally empty shell has one too.", "Energies are from the valence-band top, and states are counted down to −12 eV, or −17 for Pa 6d, Sn 5s, Sn 5p and Se 4p. A shell may have gaps between its marks, so its centre is a mean and needn't be a level. Weight in a distant band can pull a mark far out, and the centre too.", "In reality the 5f states of Pa are much changed by spin–orbit coupling and by correlation, which are left out, so their figures are only a rough guide.", "The shares of the highest filled and the lowest empty state are means over any states that are degenerate with them. Those within 0.3 eV can differ, since a flatter band nearby can outweigh that state.", "The rest of the states lies in shells that aren't named, such as most elements' outer s, or in no orbital, as between the atoms. Most metals' empty p shells aren't projected on, so their neighbours' counts and shares take in part of that weight.", "The d shell of Pa is wide enough to take in part of the neighbours' states, so its weight in the filled states can be too high.", "These states are calculated without spin–orbit coupling, which would split Se 4p and Sn 5p, and could mix or swap the make-up of the band edges.", "The remaining notes are on the crystal's structure and ground state.", "Few compounds of Pa have been made, so a missing competing phase is likelier than usual.", "The ground state's two gaps alone don't show whether spin–orbit coupling has inverted the bands.", "With spin–orbit coupling a gap in r²SCAN+rVV10 is usually too narrow, unless the bands are inverted, so it needn't be nearer the real one than the gap without."], "caution": "The crystal's structure or ground state is in some doubt; see the notes after the results.", "values": {"filled_shells": {"Pa 6d": {"electrons_per_atom": 2.7, "centre_eV": null, "lower_mark_eV": null, "upper_mark_eV": -1.6}, "Pa 5f": {"electrons_per_atom": 1.6, "centre_eV": -1.67, "lower_mark_eV": -3.5, "upper_mark_eV": -0.5}, "Sn 5s": {"electrons_per_atom": 1.8, "centre_eV": -5.7, "lower_mark_eV": -9.1, "upper_mark_eV": -0.8}, "Sn 5p": {"electrons_per_atom": 1.7, "centre_eV": null, "lower_mark_eV": null, "upper_mark_eV": -1.2}, "Se 4p": {"electrons_per_atom": 4.3, "centre_eV": -2.76, "lower_mark_eV": -5.1, "upper_mark_eV": -0.9}}, "shares_within_0.3_eV_of_the_valence_band_top_percent": {"Se 4p": 55, "Pa 5f": 23, "Sn 5s": 11, "Sn 5p": 5, "Pa 6d": 3, "the rest": 3}, "shares_within_0.3_eV_of_the_conduction_band_bottom_percent": {"Pa 5f": 90, "Pa 6d": 3, "Se 4p": 3, "Sn 5p": 2, "the rest": 1}, "shares_of_the_highest_filled_state_percent": {"Se 4p": 84, "Pa 5f": 6, "Pa 6d": 4, "Sn 5s": 2, "Sn 5p": 1, "the rest": 3}, "shares_of_the_lowest_empty_state_percent": {"Pa 5f": 93, "Sn 5p": 3, "Se 4p": 1, "Pa 6d": 1, "the rest": 1}}, "structure": {"cell": {"a": 4.003, "b": 15.131, "c": 9.13}, "sites": [["Pa", "4d", 0, 0.242, 0], ["Sn", "2a", 0, 0, 0.2432], ["Sn", "2b", 0, 0.5, 0.2394], ["Se", "2a", 0, 0, 0.9428], ["Se", "4d", 0, 0.1277, 0.5133], ["Se", "4d", 0, 0.3182, 0.3031], ["Se", "4d", 0, 0.3489, 0.6908]], "relaxed_in": "r²SCAN+rVV10", "starting_structure": "a calculated one from the Alexandria database"}, "ground_state": {"method": "r²SCAN+rVV10", "program": "our DFT code", "energy_above_hull_meV_per_atom": 23, "magnetic_order": "none"}, "notes_on_the_results": {"notes": ["Part of Pa 6d lies far down, among the s bands, which pull its lower mark down to −12.9 eV, and can pull its centre too, which comes out at −4.64 eV, so neither is given as a value.", "Part of Sn 5p lies far down, among the s bands, which pull its lower mark down to −12.8 eV, and can pull its centre too, which comes out at −4.38 eV, so neither is given as a value.", "The remaining notes are on the crystal's structure and ground state.", "At its size, the gap in r²SCAN+rVV10 is typically 20 to 40% too narrow, by our tests, and can be under half the real one."]}, "run_times": {"this_property": ["Our DFT code, r²SCAN+rVV10 single point with density of states (11 atoms, 8×8×8 k-mesh, 15×15×15 k-mesh for the density of states): 4.4 min on 16 vCPUs (Intel Xeon)."]}}